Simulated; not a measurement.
{"formula": "Mg7Ga5Sn", "space_group": "Imm2", "property": "optical response and colour of a metal", "method": {"name": "r²SCAN", "program": "dft", "known_error": "In our tests on 21 metals, its reflectance near 633 nm missed the measured one by 4 percentage points in the median, but by 19 to 28 in copper, TiN and AuAl₂, and in an earlier test by 38 in VN."}, "notes": ["The spectrum is that of independent particles, without local fields or spin–orbit coupling. The free electrons' damping isn't calculated, but taken as 0.1 eV. The transitions between bands are smeared by 0.1 eV, and their lifetimes, which would smooth peaks and dips, are left out.", "A reflectance is a flat surface's at normal incidence, and the colour is that of its mirror reflection in daylight. They and ε are means over polarisations. The film is free-standing and has that mean ε, and the sunlight is AM1.5G. The sphere is far smaller than the wavelength, and a value for a range is a mean over photon energy.", "The lowest plasmon is taken as the first energy at which ε₁ rises through zero with an ε₂ under 2, or under 5 if that zero is sharp. The strongest peak of energy loss can lie far higher. Over 8 eV ε₁ often grazes zero, so the plasmon can be many eV wide, and another zero could have counted. Its energy hasn't been tested against measurement."], "structure": {"cell": {"a": 5.49, "b": 9.664, "c": 10.063}, "sites": [["Mg", "2a", 0, 0, 0], ["Mg", "2a", 0, 0, 0.2957], ["Mg", "2b", 0, 0.5, 0.3673], ["Mg", "4d", 0, 0.3232, 0.12], ["Mg", "4d", 0, 0.3381, 0.6322], ["Ga", "2b", 0, 0.5, 0.8861], ["Ga", "8e", 0.2478, 0.2496, 0.3782], ["Sn", "2a", 0, 0, 0.6967]], "relaxed_in": "r²SCAN", "starting_structure": "a calculated one from the Alexandria database"}, "values": {"unscreened_plasma_energy_of_free_electrons_eV": 5.45, "least_unscreened_plasma_energy_over_polarisations_eV": 4.24, "polarisation_of_plasmon_and_onset": "along a", "lowest_plasmon_eV": 12.75, "interband_onset_eV": null, "reflectance_percent": {"450 nm": 82, "550 nm": 83, "633 nm": 84, "650 nm": 84}, "permittivity_at_633_nm": {"ε1": -33, "ε2": 21}, "interband_ε2": {"0.5 eV": 204, "0.75 eV": 118, "1 eV": 88, "1.25 eV": 58, "1.5 eV": 39, "2 eV": 20, "3 eV": 7.8, "5 eV": 1.8}, "plasmonic_quality_−ε1/ε2_at_633_nm": 1.6, "colour_CIELAB": {"L*": 93, "a*": 0, "b*": 0, "C*": 1}, "sunlight_absorbed_by_an_opaque_piece_percent": 16, "daylight_through_a_10_nm_film_percent": 15, "width_of_hyperbolic_range_eV": 0.0, "absorption_of_a_small_sphere_in_water_um2_per_um3": {"400 to 700 nm": 6.5, "700 to 1350 nm": 1.5}, "mean_interband_ε2_from_800_to_2500_nm": 92}, "ground_state": {"method": "r²SCAN", "program": "dft", "energy_above_hull_meV_per_atom": 144, "magnetic_order": "none"}, "notes_on_the_results": {"notes": ["The free electrons' plasma energy is 5.45 eV (6.2 along a, 5.8 along b and 4.2 along c). The plasmon is given for light polarised along a, where the crystal conducts best. With the transitions between bands, the lowest plasmon lies at 12.75 eV, where that polarisation's ε₁ rises through zero and ε₂, with the free electrons' part, is 0.08.", "For light polarised along a, the ε₂ of the transitions between bands is already over 1 at 0.3 eV, the lowest energy that is looked at, so no onset is given. A clear window, in which it stays under 1 just above the plasmon, is looked for only where the plasmon lies under 5 eV.", "At 633 nm, by axis, ε is −39 + 19i along a, −37 + 21i along b and −24 + 23i along c. Depending on the polarisation, it reflects 88% along a, 86% along b and 78% along c, a contrast of 10 points.", "The absorption of a small sphere of it in water has no strong, clear peak between 0.5 and 5 eV, but rises to 90 μm² per μm³ by 5 eV. The sphere's plasmon needs ε₁ near −3.5 and a small ε₂."]}, "run_times": {"this_property": ["r²SCAN single point with independent-particle optics (13 atoms, 256 k-points, 128-point k-mesh for the optics, 154 bands, k·p interpolation between the k-points): 1.9 min on 4 vCPUs (AMD EPYC)."]}}